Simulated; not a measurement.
{"step": "Al(Me-amd)* → Al* + Me-amd*", "abbreviations": {"Me-amd": "N,N'-dimethylacetamidinate, C4H9N2"}, "face": "Ni(111)", "about": "Part of a network of reactions for the thermal atomic layer deposition of Ni on itself. The slab was cut from the crystal at rev-vdW-DF2's lattice (a = 3.497 Å), and is 6.1 Å thick, with its lowest 50% of atoms held. It's a magnet in rev-vdW-DF2, with up to 0.7 μB on an atom, and the learned potentials that proposed its structures take no spin. In rev-vdW-DF2's tests of this slab with Cl, CO and an adatom, a finer k-mesh than the energies' moved an energy of adsorption by up to 0.01 eV (0.8%), a wider cell (where the site was the same) by 0.007 eV (0.4%), and more held layers by 0.01 eV (0.6%), where the percentages are of those energies' mean size. r²SCAN+rVV10 makes the clean slab a stronger magnet than rev-vdW-DF2 does (0.81 μB an atom against 0.65), and can stand apart on it: counted from CH₄ and H₂, it puts a C atom 0.48 eV higher, against at most 0.13 on the pure metals without spin.", "method": "Plane-wave PAW DFT in our DFT code. rev-vdW-DF2 made the structures and vibrations, from starts that learned potentials proposed, and r²SCAN+rVV10, optB88-vdW and RPBE are single points on those structures. optB88-vdW is close kin to rev-vdW-DF2, so their agreement shows little, and RPBE has no dispersion, so it binds large fragments too weakly. A star marks what is adsorbed. Each fragment is alone in its cell on a clean face, where a film that grows is crowded and rough. Energies are electronic, with no zero-point energy unless they say so. The slab is Ni64, with its lowest 32 atoms held, in a cell of 0.85 nm² by 25 Å, with a dipole correction. Its k-mesh is 2×2 shifted for structures and 3×3 shifted for energies, which are extrapolated from a Gaussian smearing of 0.2 eV. Each energy had a search for lower electronic states. rev-vdW-DF2's also tested for a magnet, and the other methods have spin only where it found one. Wavenumbers are with the slab held still, so by the reduced mass the stretch of a bond to one of its atoms is too low, by up to about half where that atom is much the lighter. Reactants and products are each at their lowest found, and apart, from runs that aren't among those timed here. Atoms count as bonded within 1.22 times the sum of their covalent radii plus 0.1 Å, and hollows of different stacking aren't told apart.", "search": "The learned potential PET-MAD began 32 scans, and refined the lowest, which it also tried at 24 other places. Another learned potential climbed from 32 copies of the lowest tops. DFT tried 3 of the lowest paths, and a lower one may exist. Moves between sites and conformers are taken to be faster than the step. One calculator jumped between all these structures, which is the likely cause of any warning on its trajectory's energy.", "known_errors": ["Against 15 barriers of small molecules on Ru, Rh, Ir and NiAl, derived from measurements (three are those of functionals that match molecular beams, one of them RPBE), the mean absolute error was 0.41 eV (46% of the mean size) in rev-vdW-DF2, 0.50 (55%) in r²SCAN+rVV10, 0.35 (39%) in optB88-vdW and 0.16 (18%) in RPBE. On average rev-vdW-DF2 put the 7 from the gas 0.56 eV (77%) too low, the 5 splittings on the surface 0.29 eV (31%) too low and the 3 recombinations 0.28 eV (22%) too high. In rev-vdW-DF2, 29 differences between them of over 0.2 eV (0.87 on average) were 58% off, and 86% had the right sign. So rev-vdW-DF2 missed our pass mark (0.2 eV and 25%, with differences under 50% off and 85% right in sign). RPBE met it. Trends between faces are barely tested. No measured case had a halogen, a precursor or a large ligand, or was on Mo or a silicide.", "In all 26 whole reactions that were checked against tabulated enthalpies (of metal halides, carbonyls and RuO₄), all four methods put the way from the gaseous precursor to the film too far uphill, by a mean 1.6 to 1.9 eV a molecule (47% to 57% of the mean size). Their spread doesn't show this error, and how it's shared among the steps is unknown.", "A random 162 steps were searched again on PET-MAD alone, about three times as hard and from another seed. In rev-vdW-DF2 its top was over 0.1 eV lower (about 14% of a typical barrier) in 24, and that much higher in 11. Only 10 of the lower ones were converged saddles that lead to the products, and those were at most 0.5 eV lower.", "As a test of the program alone, VASP made r²SCAN+rVV10 single points on the same structures for 1099 steps of smaller fragments without spin. Its barriers differed from our DFT code's by a mean 0.004 eV (0.6% of their mean size), and by at most 0.03."], "outcome": "The top is a saddle that was converged on DFT's forces, with a negative curvature along its mode. DFT relaxations from its two sides gave the structures before and after it. Those could stop at 0.05 eV/Å, so either may be a shelf and no true minimum. It's the highest point of a path of several stages, not all of which DFT followed.", "top_above_the_reactants_eV": {"rev-vdW-DF2": 1.0, "r²SCAN+rVV10": 0.96, "optB88-vdW": 1.01, "RPBE": 1.87, "range": "0.91 eV, 75% of their mean size (0.05 eV without RPBE)"}, "reaction_energy_eV": {"rev-vdW-DF2": 0.83, "r²SCAN+rVV10": 0.67, "optB88-vdW": 0.87, "RPBE": 1.75, "range": "1.08 eV, 105% of their mean size (0.20 eV without RPBE)", "signs": "agree"}, "rates": {"about": "By transition-state theory, at kT/h over the highest in free energy of the top and the two sides, with no tunnelling, diffusion or count of equivalent paths. Where two fragments meet, a constant is per site, and is to be multiplied by both coverages. The adsorbate's atoms vibrate harmonically on a rigid slab, with imaginary modes and those under 50 cm⁻¹ raised to that, which understates the entropy of what is loosely bound.", "°C": [200, 300, 400], "forward": {"rev-vdW-DF2_zero_point_change_to_the_top_eV": -0.01, "rev-vdW-DF2_prefactor_over_the_top_at_300_°C_per_s": "4.4e+10", "log10_rate_constant_per_s": {"rev-vdW-DF2": [0.2, 2.0, 3.2], "r²SCAN+rVV10": [0.6, 2.3, 3.6], "optB88-vdW": [0.0, 1.9, 3.1], "RPBE": [-9.1, -5.7, -3.3], "range": [9.7, 8.0, 6.9], "range_without_RPBE": [0.6, 0.4, 0.5]}}, "backward": {"rev-vdW-DF2_zero_point_change_to_the_top_eV": -0.01, "rev-vdW-DF2_prefactor_over_the_top_at_300_°C_per_s": "3.2e+12", "log10_rate_constant_per_s": {"rev-vdW-DF2": [10.7, 11.0, 11.3], "r²SCAN+rVV10": [9.4, 10.0, 10.4], "optB88-vdW": [11.0, 11.3, 11.5], "RPBE": [11.3, 11.5, 11.7], "range": [1.9, 1.5, 1.3], "range_without_RPBE": [1.6, 1.3, 1.1]}}}, "in_rev-vdW-DF2": {"apart": {"Al(Me-amd)*": "Al to 3 Ni", "Al*": "Al to 3 Ni", "Me-amd*": "N to 1 Ni; N to 2 Ni"}, "along_the_path": {"before": {"eV_against_the_top_on_the_structures_mesh": -0.21, "parting_Al1–N12_Å": 1.99, "bonded": "Al to 4 Ni; N to 1 Ni (×2)"}, "top": {"eV_against_the_top_on_the_structures_mesh": 0.0, "parting_Al1–N12_Å": 2.83, "bonded": "Al to 3 Ni; N to 1 Ni (×2)"}, "after": {"eV_against_the_top_on_the_structures_mesh": -0.01, "parting_Al1–N12_Å": 3.2, "bonded": "Al to 3 Ni; N to 1 Ni (×2)"}}, "at_the_top": {"bonds_to_the_slab_Å": {"Al1–Ni(s)": [2.35, 2.35, 2.4], "N6–Ni(s)": [1.92], "N12–Ni(s)": [1.94]}, "own_bonds_Å": {"C2–N6": 1.46, "N6–C7": 1.33, "C7–C8": 1.51, "C7–N12": 1.35, "N12–C13": 1.47}, "bader_charge_e": 0.52, "bader_charges_e": {"Al1": 0.97, "C2": 0.32, "N6": -1.09, "C7": 1.0, "C8": 0.01, "N12": -1.11, "C13": 0.31}, "work_function_eV": {"clean": 5.33, "with_it": 3.77}, "d_band_centre_of_the_bonded_atoms_when_clean_eV": -1.46, "moment_of_the_cell_μB": {"clean": 41.45, "with_it": 40.38}, "largest_move_of_a_slab_atom_Å": 0.19, "wavenumbers_cm-1": "35i 62 79 95 102 117 137 183 199 226 232 250 265 276 364 432 523 538 614 806 953 1000 1018 1064 1077 1094 1122 1133 1342 1355 1369 1397 1405 1420 1422 1424 1436 1458 1484 2875 2876 2923 2928 2944 2954 2958 3017 3068", "structure_Å": "Al1 0.00 0.00 1.85; C2 4.31 -1.76 2.83; H3 5.36 -1.52 3.08; H4 4.31 -2.66 2.20; H5 3.75 -2.01 3.75; N6 3.67 -0.67 2.08; C7 3.24 0.40 2.75; C8 3.57 0.58 4.21; H9 3.86 1.63 4.40; H10 2.70 0.36 4.85; H11 4.40 -0.06 4.52; N12 2.49 1.33 2.12; C13 2.12 2.54 2.86; H14 1.32 3.06 2.30; H15 1.73 2.31 3.86; H16 2.97 3.24 2.95; Ni(s) -1.34 -0.79 0.03; Ni(s) 1.16 -0.82 -0.02; Ni(s) -0.11 1.40 -0.02; Ni(s) 3.64 -0.79 0.17; Ni(s) 2.38 1.38 0.19"}}, "run_times": ["a search for a fragment's poses with the learned potential PET-MAD (80 atoms): 877 s on 16 vCPUs (Intel Xeon).", "a search for a step's saddles with the learned potential PET-MAD (80 atoms): 1,698 s on 16 vCPUs (AMD EPYC).", "rev-vdW-DF2 search for a saddle and its ends in our DFT code, with the learned potential PET-MAD choosing the steps (80 atoms): 16,450 s on 16 vCPUs (Intel Xeon).", "rev-vdW-DF2 relaxation of a slab in our DFT code (64 atoms): 78 s on 16 vCPUs (AMD EPYC).", "rev-vdW-DF2 single point on a slab in our DFT code, with a search for lower electronic states, 3 runs (64 to 80 atoms): 123 to 237 s each on 16 vCPUs (AMD EPYC).", "r²SCAN+rVV10 single point on a slab in our DFT code, with a search for lower electronic states, 2 runs (64 to 80 atoms): 859 to 934 s each on 16 vCPUs (AMD EPYC, Intel Xeon).", "optB88-vdW single point on a slab in our DFT code, with a search for lower electronic states, 2 runs (64 to 80 atoms): 354 to 463 s each on 16 vCPUs (Intel Xeon).", "RPBE single point on a slab in our DFT code, with a search for lower electronic states, 2 runs (64 to 80 atoms): 181 to 187 s each on 16 vCPUs (AMD EPYC, Intel Xeon).", "searches for saddles and their ends with a learned potential, and not DFT (80 atoms): 22 s on one shared H100.", "rev-vdW-DF2 force constants of an adsorbate by finite differences in our DFT code, 3 runs (80 atoms): 738 to 1,325 s each on 16 vCPUs (Intel Xeon)."]}